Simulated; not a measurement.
{"formula": "ScTiSe3", "space_group": "C2/m", "property": "magnetic ground state among collinear orders", "method": {"name": "r²SCAN", "program": "dft", "known_error": "On metals with no moment on V to Ni or in an f shell in our tests, it told rightly whether a magnet has a net moment or is an antiferromagnet in 4 of 7, gave moments to 7 of 18 that have no magnetic order, and made weak magnets' moments several times too large. Its competing phases and elements may have used any of our builds. Put on one zero, their energies agreed within 0.13 meV per atom in nine of ten, but about one magnetic run in fifty ended in another state."}, "notes": ["The moments are spins alone, and a site's is that within a sphere whose radius is about 0.4 of its atom's shortest bond.", "A label such as Se1 counts that element's sites, in the structure's order.", "r²SCAN can give a metal moments that are too large, or that the real one lacks, and can choose the wrong order."], "caution": "Some of these results are doubtful; see the notes after them.", "structure": {"cell": {"a": 6.495, "b": 11.466, "c": 6.466, "beta": 109.24}, "sites": [["Sc", "4g", 0, 0.1663, 0], ["Ti", "4h", 0, 0.3472, 0.5], ["Se", "4i", 0.2601, 0, 0.25], ["Se", "8j", 0.2426, 0.1755, 0.7367]], "relaxed_in": "r²SCAN", "starting_structure": "a calculated one from the Alexandria database"}, "values": {"magnetic_order": "antiferromagnetic", "kind_of_order_is_decided_in_this_method": true, "net_moment_μB_per_formula_unit": 0.0, "site_moments_μB": {"Ti": [0.72, -0.72], "Se1": [0.04, -0.04]}, "list_of_orders": [{"order": "the ground state's order (spins opposed in none of the Ti–Ti pairs at 3.63 Å, none at 3.88 Å, all at 6.48 Å and none at 6.50 Å)", "energy_meV_per_magnetic_atom": -6.0}, {"order": "spins opposed in none of the Ti–Ti pairs at 3.63 Å, half at 3.88 Å, none at 6.48 Å and all at 6.50 Å", "energy_meV_per_magnetic_atom": -2.8}, {"order": "parallel spins", "energy_meV_per_magnetic_atom": 0}, {"order": "spins opposed in none of the Ti–Ti pairs at 3.63 Å, all at 3.88 Å, all at 6.48 Å and none at 6.50 Å", "energy_meV_per_magnetic_atom": 3.2}, {"order": "spins opposed in all of the Ti–Ti pairs at 3.63 Å, half at 3.88 Å, none at 6.48 Å and all at 6.50 Å", "energy_meV_per_magnetic_atom": 27}]}, "ground_state": {"method": "r²SCAN", "program": "dft", "energy_above_hull_meV_per_atom": 76}, "notes_on_the_results": {"notes": ["By their coarse meshes of k-points, the list's energies can be several meV off.", "Spins are parallel out to 3.94 Å, and opposed in all of the Ti–Ti pairs at 6.47 Å and in none at 6.49 Å. The spins form alternating (001) layers, 6.1 Å apart.", "This is the lowest state found from 14 collinear starts. The list's distances and energies, per Ti, are from rougher runs with fewer k-points, on the structure relaxed from parallel spins. With the two compared states relaxed and with the full k-points, this state lies 11.0 meV per Ti below parallel spins. The list leaves out further states, from +9.6 up.", "The ground state's bands, in r²SCAN, touch or overlap only slightly, and that functional can close a real gap."]}}